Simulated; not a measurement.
{"formula": "Sc5RuCu4", "space_group": "P4/mmm", "property": "electric field gradients and quadrupole couplings", "method": {"name": "r²SCAN", "program": "dft", "known_error": "In our tests on 74 crystals, 83 quadrupole couplings of various elements lay typically 10% from the measured ones, and within 25% four times in five, though small ones can be far off."}, "notes": ["The gradients are for atoms at rest. Vzz is the tensor's principal value of largest size. A coupling is the size of eQVzz/h, for the isotope's tabulated quadrupole moment Q (Stone, IAEA, INDC(NDS)-0833, 2021). A site's number counts its element's sites in the structure's order."], "caution": "Some of these results are doubtful; see the notes after them.", "values": {"sites": {"Sc1": {"Vzz_1e21_V_per_m2": 0.07, "asymmetry": 0.0, "isotope": "45Sc", "quadrupole_coupling_size_MHz": 0.376, "highest_NQR_line_MHz": 0.081}, "Sc2": {"Vzz_1e21_V_per_m2": -0.11, "asymmetry": 0.0, "isotope": "45Sc", "quadrupole_coupling_size_MHz": 0.572, "highest_NQR_line_MHz": 0.123}, "Sc3": {"Vzz_1e21_V_per_m2": 0.47, "asymmetry": 0.0, "isotope": "45Sc", "quadrupole_coupling_size_MHz": 2.5, "highest_NQR_line_MHz": 0.535}, "Ru": {"Vzz_1e21_V_per_m2": 5.11, "asymmetry": 0.0, "isotope": "101Ru", "quadrupole_coupling_size_MHz": 56.8, "highest_NQR_line_MHz": 17.0}, "Cu1": {"Vzz_1e21_V_per_m2": -0.03}, "Cu2": {"Vzz_1e21_V_per_m2": -0.79, "asymmetry": 0.0, "Vzz_axis": "along c", "isotope": "63Cu", "quadrupole_coupling_size_MHz": 4.22, "highest_NQR_line_MHz": 2.11}}}, "structure": {"cell": {"a": 3.229, "c": 16.137}, "sites": [["Sc", "1a", 0, 0, 0], ["Sc", "2g", 0, 0, 0.2009], ["Sc", "2g", 0, 0, 0.4045], ["Ru", "1d", 0.5, 0.5, 0.5], ["Cu", "2h", 0.5, 0.5, 0.0996], ["Cu", "2h", 0.5, 0.5, 0.3015]], "relaxed_in": "r²SCAN", "starting_structure": "a calculated one from the Alexandria database"}, "ground_state": {"method": "r²SCAN", "program": "dft", "energy_above_hull_meV_per_atom": 2, "magnetic_order": "none"}, "notes_on_the_results": {"notes": ["At Cu1, a coarser mesh of k-points changes the gradient by 79%.", "By Löwdin's projections, Cu1's d orbitals hold 9.69 electrons, and dxy + dx²−y² − (dxz + dyz)/2 − dz² is 0.00, with z along the axis of Vzz; Cu2's d orbitals hold 9.69 electrons, and dxy + dx²−y² − (dxz + dyz)/2 − dz² is 0.00, with z along the axis of Vzz. These counts move charge from anions to cations, so they compare only between sites with like neighbours, and to about 0.03 electron. A positive imbalance makes Vzz more positive, but uneven p orbitals, which aren't counted, often outweigh it.", "At Sc1, Sc2, Sc3 and Ru, a coarser mesh of k-points may change the gradient by up to a quarter, or by 0.04 × 10²¹ V/m² where it is small.", "At Cu1 the asymmetry comes out as 0.00, with Vzz along c, and 63Cu's coupling and highest NQR line as 0.15 and 0.075 MHz. Only Vzz is given as a value, and it shows only that the gradient is near zero, since in a metal so small a one may be mostly the k-mesh's noise."]}, "run_times": {"this_property": ["r²SCAN single point with electric field gradients, 2 runs (10 atoms): 13 s (1,176 k-points) and 21 s (2,352 k-points) on 16 vCPUs (AMD EPYC).", "r²SCAN single point (10 atoms, 512 k-points): 32 s on 4 vCPUs (AMD EPYC).", "Together these used 11 vCPU-minutes."]}}